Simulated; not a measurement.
{"formula": "LaCu4Al2", "space_group": "I4/mmm", "property": "optical response and colour of a metal", "method": {"name": "r²SCAN", "program": "dft", "known_error": "In our tests on 21 metals, its reflectance near 633 nm missed the measured one by 4 percentage points in the median, but by 19 to 28 in copper, TiN and AuAl₂, and in an earlier test by 38 in VN."}, "notes": ["The spectrum is that of independent particles, without local fields or spin–orbit coupling. The free electrons' damping isn't calculated, but taken as 0.1 eV. The transitions between bands are smeared by 0.1 eV, and their lifetimes, which would smooth peaks and dips, are left out.", "A reflectance is a flat surface's at normal incidence, and the colour is that of its mirror reflection in daylight. They and ε are means over polarisations. The film is free-standing and has that mean ε, and the sunlight is AM1.5G. The sphere is far smaller than the wavelength, and a value for a range is a mean over photon energy. The dip is the lowest clear local minimum from 390 to 750 nm, and its place is only rough.", "r²SCAN puts the filled d bands of Cu too high, so any transitions from them begin too low, in a true metal by some tenths of an eV. r²SCAN misplaces the f levels of La, so the transitions from or to them are unreliable.", "The lowest plasmon is taken as the first energy at which ε₁ rises through zero with an ε₂ under 2, or under 5 if that zero is sharp. The strongest peak of energy loss can lie far higher. Over 8 eV ε₁ often grazes zero, so the plasmon can be many eV wide, and another zero could have counted. Its energy hasn't been tested against measurement."], "values": {"unscreened_plasma_energy_of_free_electrons_eV": 4.78, "least_unscreened_plasma_energy_over_polarisations_eV": 4.53, "polarisation_of_plasmon_and_onset": "along c", "lowest_plasmon_eV": 13.77, "interband_onset_eV": null, "reflectance_percent": {"450 nm": 60, "550 nm": 57, "633 nm": 56, "650 nm": 56}, "permittivity_at_633_nm": {"ε1": -0.53, "ε2": 22}, "dip_in_reflectance": {"wavelength_nm": 600, "reflectance_percent": 55}, "interband_ε2": {"0.5 eV": 52, "0.75 eV": 30, "1 eV": 25, "1.25 eV": 26, "1.5 eV": 26, "2 eV": 22, "3 eV": 15, "5 eV": 7.7}, "plasmonic_quality_−ε1/ε2_at_633_nm": 0.02, "colour_CIELAB": {"L*": 80, "a*": -1, "b*": -2, "C*": 2}, "sunlight_absorbed_by_an_opaque_piece_percent": 39, "daylight_through_a_10_nm_film_percent": 19, "width_of_hyperbolic_range_eV": 0.0, "absorption_of_a_small_sphere_in_water_um2_per_um3": {"400 to 700 nm": 13, "700 to 1350 nm": 5.3}, "mean_interband_ε2_from_800_to_2500_nm": 29}, "structure": {"cell": {"a": 6.467, "c": 5.249}, "sites": [["La", "2a", 0, 0, 0], ["Cu", "8h", 0.3108, 0.3108, 0], ["Al", "4d", 0, 0.5, 0.25]], "relaxed_in": "r²SCAN", "starting_structure": "a calculated one from the Alexandria database"}, "ground_state": {"method": "r²SCAN", "program": "dft", "energy_above_hull_meV_per_atom": 37, "magnetic_order": "none"}, "notes_on_the_results": {"notes": ["The free electrons' plasma energy is 4.78 eV (4.5 across c and 5.3 along c). The plasmon is given for light polarised along c, where the crystal conducts best. With the transitions between bands, the lowest plasmon lies at 13.77 eV, where that polarisation's ε₁ rises through zero and ε₂, with the free electrons' part, is 0.71.", "For light polarised along c, the ε₂ of the transitions between bands is already over 1 at 0.3 eV, the lowest energy that is looked at, so no onset is given. A clear window, in which it stays under 1 just above the plasmon, is looked for only where the plasmon lies under 5 eV.", "At 633 nm, by axis, ε is 0.25 + 22i across c and −2.1 + 22i along c.", "The absorption of a small sphere of it in water has no strong, clear peak between 0.5 and 5 eV, but rises to 69 μm² per μm³ by 5 eV. The sphere's plasmon needs ε₁ near −3.5 and a small ε₂.", "From 1.25 eV to 1.74 eV, ε₁ is negative for one polarisation and positive for another, and that is the widest of several such stretches. But to count as hyperbolic it has to be larger in size than ε₂ in both, and no such range is 0.05 eV wide. Within that stretch it comes nearest at 1.48 eV, where ε is 3.2 + 27i across c and −3.6 + 27i along c."]}, "run_times": {"this_property": ["r²SCAN single point with independent-particle optics (7 atoms, 9×9×9 k-mesh, 94 bands, k·p interpolation between the k-points): 68 s on 4 vCPUs (AMD EPYC)."]}}